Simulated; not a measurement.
{"formula": "C6H4CaN2O5", "space_group": "P2_1/c", "property": "Bader charges", "method": {"name": "r²SCAN+rVV10, with Bader's analysis of the density", "program": "our DFT code", "known_error": "In our tests on over 100 crystals, our DFT code's and VASP's mean charges of an element differed by 0.01 e in the median, and by about 0.3 e at most, in perchlorates, where our DFT code's match a calculation with all the electrons."}, "notes": ["Sites are numbered by element in the order of the structure's list, and are given only where an element's atoms differ by 0.05 e or more.", "A Bader charge is not an oxidation state: in a salt it's usually smaller, and in an alloy it also counts how the atoms share the space.", "Our own script averages the atoms' charges, and gives any maximum of the density on a bond between two like atoms of a non-metal or metalloid to those atoms.", "The remaining notes are on the crystal's structure and ground state.", "The gap in r²SCAN+rVV10 is typically 20 to 30% too narrow, by our tests."], "structure": {"cell": {"a": 6.744, "b": 12.01, "c": 10.282, "beta": 113.39}, "sites": [["Ca", "4e", 0.1394, 0.0847, 0.4028], ["C", "4e", 0.0654, 0.6866, 0.7729], ["C", "4e", 0.1602, 0.73, 0.3923], ["C", "4e", 0.2037, 0.5456, 0.456], ["C", "4e", 0.2992, 0.7408, 0.0303], ["C", "4e", 0.349, 0.5748, 0.591], ["C", "4e", 0.351, 0.6228, 0.0843], ["O", "4e", 0.0573, 0.2251, 0.8454], ["O", "4e", 0.1222, 0.5873, 0.7986], ["O", "4e", 0.1976, 0.5621, 0.0836], ["O", "4e", 0.2966, 0.1992, 0.6045], ["O", "4e", 0.4556, 0.0945, 0.3675], ["N", "4e", 0.1132, 0.6231, 0.3575], ["N", "4e", 0.3966, 0.6809, 0.6268], ["H", "4e", 0.1594, 0.0403, 0.9248], ["H", "4e", 0.2632, 0.2251, 0.0727], ["H", "4e", 0.406, 0.2, 0.7035], ["H", "4e", 0.4261, 0.5132, 0.6729]], "relaxed_in": "r²SCAN+rVV10", "starting_structure": "a measured one from the Crystallography Open Database"}, "values": {"mean_charges_e": {"Ca": 1.67, "C": 0.98, "O": -1.29, "N": -1.3, "H": 0.38}, "charges_of_unlike_sites_e": {"C1": 1.81, "C2": 0.57, "C3": 0.54, "C4": 0.57, "C5": 0.56, "C6": 1.81, "O1": -1.29, "O2": -1.29, "O3": -1.31, "O4": -1.25, "O5": -1.29, "H1": 0.14, "H2": 0.59, "H3": 0.64, "H4": 0.13}, "mean_basin_volumes_Å3": {"Ca": 11.7, "C": 7.5, "O": 17.0, "N": 14.9, "H": 4.2}}, "ground_state": {"method": "r²SCAN+rVV10", "program": "our DFT code", "energy_above_hull_meV_per_atom": 193, "magnetic_order": "none"}, "run_times": {"this_property": ["Our DFT code, r²SCAN+rVV10 single point with Bader charges (72 atoms, 48 k-points): 48 s on 16 vCPUs (AMD EPYC)."]}}